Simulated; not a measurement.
{"formula": "Ga2O3", "space_group": "Cmc2_1", "property": "orbital make-up of the electronic states", "method": {"name": "r²SCAN, with Löwdin's projections of the states", "program": "our DFT code", "known_error": "In our tests on 61 crystals, our DFT code and VASP agreed within 0.05 eV on a centre and 1 point on a share nine times in ten, but another choice of orbitals often changes a share by 10 to 60% of itself, and typically moves a centre by 0.1 eV, or by 0.3 for an early metal's d and 0.7 for a metal's p."}, "notes": ["Our DFT code projects the states on free atoms' orbitals, made orthogonal by Löwdin's method, and our own script averages over energy, so counts and shares are approximate.", "A shell's centre is the mean energy of the middle 80% of its filled states, over all its element's atoms, and its marks are the means around their 10% and 90% points. Its count includes its share of the bonds, so a formally empty shell has one too.", "What a shell has below the lowest energy that is counted, as in the 2s bands of N, O and F, is left out, so its count can be short.", "Energies are from the valence-band top, and states are counted down to −12 eV, or −17 for Ga 4s. A shell may have gaps between its marks, so its centre is a mean and needn't be a level. Weight in a distant band can pull a mark far out, and the centre too.", "The shares of the highest filled and the lowest empty state are means over any states that are degenerate with them. Those within 0.3 eV can differ, since a flatter band nearby can outweigh that state.", "The rest of the states lies in shells that aren't named, such as most elements' outer s, or in no orbital, as between the atoms.", "The remaining notes are on the crystal's structure and ground state.", "The gap in r²SCAN is typically 20 to 30% too narrow, by our tests."], "caution": "The crystal's structure or ground state is in some doubt; see the notes after the results.", "values": {"filled_shells": {"Ga 4s": {"electrons_per_atom": 0.5, "centre_eV": -5.55, "lower_mark_eV": -7.6, "upper_mark_eV": -3.2}, "Ga 4p": {"electrons_per_atom": 0.7, "centre_eV": -3.11, "lower_mark_eV": -5.4, "upper_mark_eV": -1.1}, "O 2p": {"electrons_per_atom": 5.0, "centre_eV": -2.16, "lower_mark_eV": -5.3, "upper_mark_eV": -0.3}}, "shares_within_0.3_eV_of_the_valence_band_top_percent": {"O 2p": 94, "Ga 4p": 3, "the rest": 3}, "shares_within_0.3_eV_of_the_conduction_band_bottom_percent": {"Ga 4s": 61, "O 2p": 9, "Ga 4p": 5, "the rest": 25}, "shares_of_the_highest_filled_state_percent": {"O 2p": 95, "Ga 4p": 2, "the rest": 3}, "shares_of_the_lowest_empty_state_percent": {"Ga 4s": 67, "O 2p": 6, "the rest": 26}}, "structure": {"cell": {"a": 9.959, "b": 5.671, "c": 5.073}, "sites": [["Ga", "8b", 0.1636, 0.1654, 0], ["O", "4a", 0, 0.2419, 0.103], ["O", "8b", 0.2132, 0.1251, 0.6508]], "relaxed_in": "r²SCAN", "starting_structure": "a calculated one from the Alexandria database"}, "ground_state": {"method": "r²SCAN", "program": "our DFT code", "energy_above_hull_meV_per_atom": 98, "magnetic_order": "none"}, "notes_on_the_results": {"notes": ["The remaining notes are on the crystal's structure and ground state.", "The crystal lies 98 meV per atom above another structure of this formula, a measured one (COD 2004987) in space group C2/m."]}, "run_times": {"this_property": ["Our DFT code, r²SCAN single point with density of states (10 atoms, 5×5×5 k-mesh, 11×11×11 k-mesh for the density of states): 31 s on 16 vCPUs (Intel Xeon)."]}}